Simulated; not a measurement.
{"guest": "In", "face": "MnP-type RhSi(011)", "about": "In in place of Si, from the face inwards. That bears on whether it gathers at the face of a growing film of RhSi, or is buried in it. The face was cut from the crystal with a = 5.57, b = 3.11, c = 6.39 Å, with Si outermost.", "method": "Plane-wave PAW DFT in VASP 6.6.1, with its usual datasets at 450 eV. rev-vdW-DF2 made the structures, from the proposals of the learned potential PET-MAD. RPBE, BEEF-vdW and r²SCAN+rVV10 are single points on those, with all lengths scaled to each one's own lattice. The face is an ideal one, in a small cell with no other defect, and energies are electronic unless they say otherwise. The slab is Rh32Si32, 9.8 Å thick with its lowest 20 atoms held, in a cell of 0.79 nm² by 23.6 Å. Its k-mesh is 3×3 for structures and 4×4 shifted for energies, which are extrapolated from a Gaussian smearing of 0.2 eV, and have a dipole correction. The slab's runs have no spin, and each state was tested for a magnet from one start in rev-vdW-DF2. Against rev-vdW-DF2's, lengths are +0.8% in RPBE, +0.5% in BEEF-vdW, -0.5% in r²SCAN+rVV10. The guest is counted from InH3 less 3/2 H2, in the gas, and the atom that it replaces from solid Si, which needn't be in equilibrium with this compound.", "search": "One Si atom was replaced in each of 4 of its planes. At each site, PET-MAD relaxed 32 starts up to 1.5 Å off the site, and DFT the lowest one or two that stayed within 2.4 Å of it and left the other atoms on theirs. Any structure in which whole planes of the film had slid was set aside, even if lower, since these values are for the unfaulted film. The guest may be lower between the atoms, on top of the face, or where a neighbour has filled the site, none of which is sought here, and nor is any barrier.", "known_errors": ["Our check against measurements, mostly quoted ones, had only lone atoms in pure metals, with no halogen and only two on a lattice site. It added the interstitials' zero-point energies. For the deepest H's energy against the enthalpy of solution in the bulk, in 14 cases (H), rev-vdW-DF2 was off by a mean 0.11 eV (24% of their mean size), and by 21% in the changes between them, which met our mark. The first figure is 42% in RPBE, 52% in BEEF-vdW and 23% in r²SCAN+rVV10. For the face's state against the deepest, beside the enthalpy of segregation, in 15 cases (C, S, Si and H), rev-vdW-DF2 was off by a mean 0.29 eV (23% of their mean size), and by 56% in the changes between them, which missed our mark. The first figure is 25% in RPBE, 25% in BEEF-vdW and 30% in r²SCAN+rVV10. Those on a lattice site were off by 0.70 eV (50%) and 0.75 eV (79%), against measurements that we had marked beforehand as weak.", "In random samples, the differences between a case's states and tops moved by a mean 0.01 eV (1% of their mean size) and at most 0.10 eV, in 174 cases, with two more k-points each way in rev-vdW-DF2. Lone atoms' formation energies then moved by a mean 0.01 eV (1% of their mean size) and at most 0.14 eV, in 171 cases. The Bader charges' grid wasn't tested.", "Our DFT code, a second code with its own datasets, differed on the energies between states and tops by a mean 0.02 eV (1% of their mean size) and at most 0.14 eV, in 122 cases, and in r²SCAN+rVV10 by a mean 0.02 eV (1% of their mean size) and at most 0.15 eV, in 122 cases. It didn't repeat the formation energies.", "On lattice sites, a larger slab moved those differences in rev-vdW-DF2 by a mean 0.11 eV (13% of their mean size) and at most 0.53 eV, in 18 cases, and the formation energies by a mean 0.09 eV (5% of their mean size) and at most 0.59 eV, in 20 cases.", "Between the atoms, a larger slab moved those differences in rev-vdW-DF2 by a mean 0.08 eV (4% of their mean size) and at most 0.37 eV, in 9 cases, and the formation energies by a mean 0.05 eV (4% of their mean size) and at most 0.20 eV, in 9 cases.", "With three times the starts, on the same potential, 1 of 119 states and 1 of 15 tops were new or over 0.05 eV lower."], "sites": [{"site_under_the_outermost_atoms_Å": 0.0, "the_guest_lies": "in the site", "formation_energy_eV": {"rev-vdW-DF2": -1.64, "RPBE": -1.17, "BEEF-vdW": -1.6, "r²SCAN+rVV10": -1.57, "range": "0.47 eV, 31% of their mean size", "signs": "agree"}, "energy_over_that_at_4.2_Å_eV": {"rev-vdW-DF2": -1.58, "RPBE": -1.6, "BEEF-vdW": -1.69, "r²SCAN+rVV10": -1.63, "range": "0.11 eV, 7% of their mean size", "signs": "agree"}, "in_rev-vdW-DF2": {"move_off_the_site_Å": 0.64, "height_over_the_clean_face's_outermost_atoms_Å": 0.64, "nearest_neighbours_Å": {"Rh": [2.69, 2.69, 2.74, 2.75], "Si": [2.86]}, "bader_charge_e": 0.49, "largest_move_of_a_film_atom_Å": 0.14, "it_and_its_neighbours_Å": "In 0.00 0.00 0.64; Rh 2.34 0.49 -0.59; Rh -2.36 0.46 -0.57; Rh -0.18 2.31 -0.83; Rh 1.05 -2.05 -0.85; Si -1.30 -1.60 -1.34"}}, {"site_under_the_outermost_atoms_Å": 1.4, "the_guest_lies": "beside or over the vacancy, rather than in it", "formation_energy_eV": {"rev-vdW-DF2": -0.37, "RPBE": -0.09, "BEEF-vdW": -0.5, "r²SCAN+rVV10": -0.34, "range": "0.41 eV, 126% of their mean size", "signs": "agree"}, "energy_over_that_at_4.2_Å_eV": {"rev-vdW-DF2": -0.32, "RPBE": -0.52, "BEEF-vdW": -0.59, "r²SCAN+rVV10": -0.4, "range": "0.27 eV, 59% of their mean size", "signs": "agree"}, "in_rev-vdW-DF2": {"move_off_the_site_Å": 2.16, "height_over_the_clean_face's_outermost_atoms_Å": 0.79, "nearest_neighbours_Å": {"Rh": [2.64, 2.72, 2.73, 2.95], "Si": [2.71]}, "bader_charge_e": 0.44, "largest_move_of_a_film_atom_Å": 0.95, "it_and_its_neighbours_Å": "In 0.00 0.00 0.79; Rh 0.35 -2.34 -0.38; Si 1.37 1.58 -0.94; Rh -2.27 -0.37 -0.67; Rh -0.92 2.16 -0.60; Rh 2.48 -0.41 -0.76"}}, {"site_under_the_outermost_atoms_Å": 2.6, "the_guest_lies": "in the site", "formation_energy_eV": {"rev-vdW-DF2": -0.41, "RPBE": 0.05, "BEEF-vdW": -0.31, "r²SCAN+rVV10": -0.34, "range": "0.46 eV, 166% of their mean size", "signs": "differ"}, "energy_over_that_at_4.2_Å_eV": {"rev-vdW-DF2": -0.35, "RPBE": -0.38, "BEEF-vdW": -0.4, "r²SCAN+rVV10": -0.4, "range": "0.05 eV, 13% of their mean size", "signs": "agree"}, "in_rev-vdW-DF2": {"move_off_the_site_Å": 0.24, "height_over_the_clean_face's_outermost_atoms_Å": -2.33, "nearest_neighbours_Å": {"Rh": [2.6, 2.62, 2.63, 2.64, 2.65, 2.71], "Si": [2.84, 2.91, 3.05]}, "bader_charge_e": 0.68, "largest_move_of_a_film_atom_Å": 0.51, "it_and_its_neighbours_Å": "In 0.00 0.00 -2.33; Rh 0.44 1.14 -0.03; Rh -0.93 2.20 -3.42; Rh 0.21 -2.44 -3.29; Rh -0.89 -1.45 -0.31; Rh -2.25 -0.43 -3.66; Rh 2.38 -0.50 -3.51; Si 1.37 1.63 -4.22; Si 2.63 0.68 -1.29; Si 1.41 -1.03 0.17"}}, {"site_under_the_outermost_atoms_Å": 4.2, "the_guest_lies": "in the site", "formation_energy_eV": {"rev-vdW-DF2": -0.05, "RPBE": 0.43, "BEEF-vdW": 0.09, "r²SCAN+rVV10": 0.06, "range": "0.48 eV, 305% of their mean size", "signs": "differ"}, "in_rev-vdW-DF2": {"move_off_the_site_Å": 0.11, "height_over_the_clean_face's_outermost_atoms_Å": -4.2, "nearest_neighbours_Å": {"Rh": [2.57, 2.59, 2.6, 2.62, 2.62, 2.62], "Si": [2.78, 2.81]}, "bader_charge_e": 0.6, "largest_move_of_a_film_atom_Å": 0.3, "it_and_its_neighbours_Å": "In 0.00 0.00 -4.20; Rh -0.19 2.44 -3.40; Rh 0.98 -2.25 -3.36; Rh -0.22 -1.31 -6.44; Rh 2.35 0.36 -3.11; Rh 1.09 1.32 -6.19; Rh -2.38 0.47 -3.21; Si -1.34 -1.71 -2.47; Si -2.45 -0.82 -5.31"}}], "run_times": ["rev-vdW-DF2 single points on a crystal at several volumes in VASP, 2 runs (2 to 8 atoms): 395 to 872 s each on 16 vCPUs (AMD EPYC).", "RPBE single points on a crystal at several volumes in VASP, 2 runs (2 to 8 atoms): 23 to 295 s each on 16 vCPUs (AMD EPYC).", "BEEF-vdW single points on a crystal at several volumes in VASP, 2 runs (2 to 8 atoms): 395 to 846 s each on 16 vCPUs (AMD EPYC).", "r²SCAN+rVV10 single points on a crystal at several volumes in VASP, 2 runs (2 to 8 atoms): 367 to 819 s each on 16 vCPUs (AMD EPYC).", "a search with the learned potential PET-MAD, 5 runs (64 atoms): 41 to 53 s each on 16 vCPUs (AMD EPYC, Intel Xeon).", "rev-vdW-DF2 relaxation of a slab in VASP, with the learned potential PET-MAD choosing the steps, 7 runs (64 atoms): 930 to 1,448 s each on 16 vCPUs (AMD EPYC, Intel Xeon).", "rev-vdW-DF2 single point on a slab in VASP, with Bader's charges by critic2, 5 runs (64 atoms): 697 to 1,011 s each on 16 vCPUs (AMD EPYC, Intel Xeon).", "RPBE, BEEF-vdW and r²SCAN+rVV10 single points on a slab in VASP, 5 runs (64 atoms): 2,163 to 5,793 s each on 16 vCPUs (AMD EPYC, Intel Xeon).", "rev-vdW-DF2 test for spin in VASP, 5 runs (64 atoms): 1,524 to 6,552 s each on 16 vCPUs (AMD EPYC, Intel Xeon).", "rev-vdW-DF2 relaxation of a molecule, and its single points in four functionals, in VASP, 2 runs (2 to 4 atoms): 132 to 344 s each on 16 vCPUs (AMD EPYC)."]}